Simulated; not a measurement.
{"material": "amorphous SiO₂/largely crystalline HfO₂ with an oxide layer of 50% Na and 50% Zr", "family": "dipole layers between amorphous silica and largely crystalline hafnia", "design": {"dopant": "Zr", "codopant": "Na", "share": 50}, "added_cations_1e14_per_cm2": {"Na": 3.63, "Zr": 3.63}, "method": "Learned potentials made this structure. NEP89 quenched the two films, and PET-MAD relaxed them, and then, with every mass set to 25 u, melted the middle of the stack at 5000 K, held it at 3200 K for 4.5 ps, cooled it to 1400 K in 9 ps and then to 100 K, and relaxed it. r²SCAN at 500 eV (PAW, Γ point, dipole correction) then relaxed it for up to 12 steps, towards 0.12 eV/Å. Atoms tagged 0 stayed where the potentials put them, and those tagged 2 moved as one body. The undoped stacks' and crystalline oxides' values were calculated beforehand in the DFT code, with the same PAW files. A threshold shift is the vacuum step of a blank, which is the same stack with a layer of HfO₂, less this stack's.", "check_against_measurements": "This method missed its check: for six elements, differences between mean shifts were 0.32 V off, where 0.25 was allowed and predicting no change gives 0.44. That supports a large change's direction, and not its size. The other quantities are unchecked. No measured shift was compared for Na. No measured shift was compared for Zr.", "limits": "There is no silicon channel, gate metal or fixed charge, and the layer was put at the interface by hand. The potentials have no explicit long-range electrostatics. PET-MAD's energies favour large dipoles more than r²SCAN's do, so it probably exaggerates differences between layers. The slab's free faces can set its gap. The melt's height is fixed by an assumed volume for each oxide, which the added thickness mostly repeats.", "note": "This is one small glass. Its step scatters from glass to glass by 0.6 to 1.2 V, depending on the layer, so only the mean of many is a prediction. A state's shares are as the DFT code divides it among the atoms, and another division would give other shares.", "zero_of_the_shifts": "The blank only adds HfO₂ to HfO₂, which should shift nothing, yet its vacuum step lies 0.26 ± 0.05 V from that of the stack with no layer, for an unknown cause. So the zero of these shifts is unsure by about that much, and those from the blank were mostly more negative than the measured ones.", "threshold_shift_of_all_cells_V": {"mean": -0.966, "standard_error": 0.083, "cells": 127, "mean_from_the_stack_with_no_layer": -0.701}, "r2SCAN": {"vacuum_step_hafnia_less_silica_eV": -1.643, "slab_gap_eV": 3.718, "highest_filled_state_shares": {"Si": 0.04, "O": 0.94, "Hf": 0.0, "Zr": 0.0, "Na": 0.02}, "lowest_empty_state_shares": {"Si": 0.0, "O": 0.4, "Hf": 0.6, "Zr": 0.0, "Na": 0.0}, "threshold_shift_V": 0.038, "largest_force_left_eV_per_angstrom": 0.996, "dopants": {"Na": {"effective_coordination_number": 3.4, "oxygen_bond_angstrom": 2.364, "share_of_its_oxygens_on_Si": 0.83, "share_of_its_oxygens_on_Hf": 0.25}, "Zr": {"effective_coordination_number": 5.49, "oxygen_bond_angstrom": 2.113, "share_of_its_oxygens_on_Si": 0.28, "share_of_its_oxygens_on_Hf": 0.61}}, "Si_O_Si_bridges": 41, "oxygens_on_one_Si": 13, "O_O_bonds": 0}, "structure_from_the_learned_potentials": {"cell_angstrom": [10.5, 10.5, 29.0], "elements": "Si Si O O Si O O Si O Si Si Si O O O O Si Si O O O O Si O O O O O Si O Si O O O O O Si O Si O Si O O O O O O O O O Si O Si Si Si Si O Si O O O O O Si Si O O O O O O Si O Hf O Hf O O O O O O O O O Hf O Hf Hf O O O O O O Hf Hf O Hf Hf O O O O O O Hf Hf O Hf Hf Hf O O Hf O Hf O O Hf O Hf O O Hf Hf O Hf O O O O O O Hf O O O O Hf O Hf O O O O O O Zr Na Zr Na O O O Zr Zr O Na O Na O", "tags": "011000010001101000101101010110100101011010111000000101110001111011010101222121111121211212211212111121122221112122212222222212112221112211221111111111111111111111", "positions_angstrom": [[4.136, 7.156, 6.448], [7.675, 0.331, 11.453], [7.607, 1.816, 10.763], [8.192, 3.64, 8.766], [0.783, 10.255, 6.1], [3.46, 0.611, 9.132], [5.888, 6.121, 8.666], [1.356, 6.171, 13.668], [10.328, 5.417, 8.045], [1.398, 2.364, 6.593], [1.23, 7.497, 6.019], [6.213, 8.305, 11.564], [8.934, 9.889, 10.983], [1.045, 3.868, 6.169], [4.735, 2.713, 10.964], [9.166, 0.664, 8.965], [3.33, 0.616, 7.524], [4.938, 7.411, 9.063], [5.83, 8.288, 13.105], [4.761, 0.127, 6.985], [3.458, 2.82, 13.363], [9.732, 2.699, 13.678], [5.347, 4.935, 7.644], [3.146, 0.718, 11.706], [4.253, 4.158, 8.554], [7.934, 0.489, 13.054], [7.31, 9.97, 7.201], [1.345, 6.559, 9.964], [9.141, 8.298, 10.826], [4.71, 5.647, 6.329], [8.557, 3.096, 10.334], [0.608, 2.029, 7.974], [0.932, 1.259, 5.464], [1.042, 0.4, 10.073], [3.703, 7.352, 8.007], [0.481, 10.368, 13.853], [5.804, 9.42, 7.269], [2.238, 3.337, 10.149], [9.237, 4.213, 13.165], [8.168, 1.87, 6.819], [0.054, 1.413, 9.347], [9.794, 10.191, 6.696], [9.606, 7.909, 16.409], [5.329, 0.997, 13.158], [2.448, 8.885, 10.69], [0.265, 6.257, 5.576], [1.03, 7.616, 7.648], [5.348, 8.243, 6.201], [2.071, 10.156, 7.118], [5.714, 8.797, 8.773], [7.937, 3.423, 7.193], [10.106, 2.577, 10.351], [8.584, 0.428, 7.443], [2.561, 10.497, 10.411], [3.74, 3.361, 9.876], [1.542, 7.603, 11.196], [6.418, 3.913, 7.016], [10.377, 4.962, 6.482], [2.784, 7.264, 5.591], [5.045, 7.491, 10.694], [0.019, 8.015, 11.652], [8.638, 4.146, 11.574], [0.2, 5.075, 13.165], [0.256, 6.779, 8.813], [4.174, 1.827, 12.374], [7.736, 7.637, 11.351], [2.973, 2.084, 6.895], [9.482, 7.647, 9.355], [0.846, 8.879, 5.249], [8.114, 4.863, 14.048], [8.918, 4.305, 6.238], [8.526, 9.133, 16.344], [3.464, 0.426, 23.687], [10.084, 7.423, 22.224], [5.95, 2.174, 21.924], [8.54, 5.857, 19.615], [5.948, 5.673, 21.931], [4.57, 7.418, 20.12], [9.816, 2.28, 18.072], [4.707, 4.262, 16.288], [1.911, 5.413, 17.822], [6.952, 2.56, 18.443], [0.699, 9.172, 21.931], [4.4, 5.833, 18.276], [0.697, 5.674, 21.937], [0.576, 7.352, 17.778], [7.656, 9.103, 14.995], [2.171, 2.174, 23.316], [5.496, 3.955, 18.108], [8.713, 3.922, 23.692], [8.674, 2.179, 21.728], [5.211, 7.181, 16.354], [2.095, 0.261, 19.357], [3.427, 2.181, 21.732], [4.444, 2.073, 18.022], [10.084, 3.924, 22.221], [0.587, 0.605, 17.948], [9.848, 0.496, 20.082], [0.569, 3.942, 18.518], [8.522, 2.023, 19.605], [5.949, 9.173, 21.928], [2.451, 5.535, 14.684], [9.523, 3.941, 20.047], [3.425, 9.172, 21.735], [3.462, 3.923, 23.69], [8.671, 5.672, 21.735], [2.17, 5.672, 23.32], [3.155, 2.123, 19.576], [4.504, 3.881, 19.966], [8.698, 9.16, 19.584], [2.17, 9.172, 23.319], [9.416, 0.822, 14.307], [8.713, 0.426, 23.682], [8.711, 7.423, 23.694], [7.419, 9.172, 23.316], [9.852, 7.375, 20.081], [10.087, 0.424, 22.215], [6.272, 3.922, 23.741], [3.422, 5.672, 21.734], [7.421, 2.174, 23.312], [3.462, 7.422, 23.689], [4.837, 0.424, 22.217], [6.274, 0.425, 23.742], [1.022, 3.922, 23.748], [3.012, 5.759, 19.682], [7.419, 5.672, 23.319], [4.53, 0.494, 20.107], [5.841, 7.392, 18.288], [1.024, 0.424, 23.742], [1.021, 7.425, 23.751], [6.271, 7.424, 23.744], [0.74, 7.517, 14.28], [6.933, 5.42, 18.428], [1.809, 2.407, 18.002], [4.833, 3.923, 22.216], [8.673, 9.17, 21.733], [7.357, 7.562, 19.734], [1.884, 3.991, 20.026], [0.699, 2.175, 21.928], [4.834, 7.421, 22.218], [4.802, 9.203, 18.259], [3.361, 9.188, 19.664], [2.137, 7.745, 16.575], [9.886, 5.641, 18.095], [2.061, 7.568, 19.397], [7.566, 8.987, 17.689], [5.888, 0.432, 16.173], [3.679, 9.486, 14.586], [5.85, 0.541, 18.108], [5.969, 4.144, 14.226], [3.571, 6.051, 16.286], [1.42, 3.135, 12.256], [1.603, 0.11, 16.393], [2.213, 6.714, 12.354], [10.401, 9.212, 18.405], [1.791, 9.186, 14.979], [5.641, 9.896, 14.375], [9.275, 0.148, 16.304], [3.372, 2.244, 15.67], [6.379, 9.896, 11.122], [8.584, 7.073, 14.217], [7.389, 0.288, 19.531]]}, "structure_after_r2SCAN": {"cell_angstrom": [10.5, 10.5, 29.0], "elements": "Si Si O O Si O O Si O Si Si Si O O O O Si Si O O O O Si O O O O O Si O Si O O O O O Si O Si O Si O O O O O O O O O Si O Si Si Si Si O Si O O O O O Si Si O O O O O O Si O Hf O Hf O O O O O O O O O Hf O Hf Hf O O O O O O Hf Hf O Hf Hf O O O O O O Hf Hf O Hf Hf Hf O O Hf O Hf O O Hf O Hf O O Hf Hf O Hf O O O O O O Hf O O O O Hf O Hf O O O O O O Zr Na Zr Na O O O Zr Zr O Na O Na O", "tags": "011000010001101000101101010110100101011010111000000101110001111011010101222121111121211212211212111121122221112122212222222212112221112211221111111111111111111111", "positions_angstrom": [[4.136, 7.156, 6.448], [7.432, 0.457, 11.279], [7.398, 1.856, 10.437], [8.192, 3.64, 8.766], [0.783, 10.255, 6.1], [3.46, 0.611, 9.132], [5.888, 6.121, 8.666], [1.019, 6.433, 13.648], [10.328, 5.417, 8.045], [1.398, 2.364, 6.593], [1.23, 7.497, 6.019], [6.094, 8.387, 11.571], [8.704, 9.973, 10.953], [1.045, 3.868, 6.169], [4.579, 2.742, 10.993], [9.166, 0.664, 8.965], [3.33, 0.616, 7.524], [4.938, 7.411, 9.063], [5.701, 8.381, 13.125], [4.761, 0.127, 6.985], [3.153, 3.058, 13.221], [9.28, 3.068, 13.792], [5.347, 4.935, 7.644], [2.884, 0.861, 11.686], [4.253, 4.158, 8.554], [7.568, 0.989, 12.769], [7.31, 9.97, 7.201], [1.3, 6.612, 10.01], [9.033, 8.4, 10.752], [4.71, 5.647, 6.329], [8.439, 3.105, 10.296], [0.608, 2.029, 7.974], [0.932, 1.259, 5.464], [0.974, 0.399, 10.027], [3.703, 7.352, 8.007], [-0.14, 10.674, 13.744], [5.804, 9.42, 7.269], [2.138, 3.341, 9.964], [8.952, 4.525, 13.083], [8.168, 1.87, 6.819], [0.014, 1.455, 9.345], [9.794, 10.191, 6.696], [9.498, 8.833, 16.139], [4.817, 0.938, 13.274], [2.448, 8.952, 10.658], [0.265, 6.257, 5.576], [1.03, 7.616, 7.648], [5.348, 8.243, 6.201], [2.071, 10.156, 7.118], [5.714, 8.797, 8.773], [7.937, 3.423, 7.193], [9.999, 2.574, 10.391], [8.584, 0.428, 7.443], [2.493, 10.561, 10.379], [3.661, 3.366, 9.833], [1.472, 7.742, 11.172], [6.418, 3.913, 7.016], [10.377, 4.962, 6.482], [2.784, 7.264, 5.591], [4.984, 7.496, 10.7], [-0.045, 8.24, 11.546], [8.453, 4.2, 11.498], [-0.014, 5.263, 13.068], [0.256, 6.779, 8.813], [3.897, 1.938, 12.407], [7.637, 7.738, 11.349], [2.973, 2.084, 6.895], [9.44, 7.658, 9.329], [0.846, 8.879, 5.249], [7.868, 5.429, 13.786], [8.918, 4.305, 6.238], [8.197, 9.803, 16.242], [2.806, 1.326, 23.478], [9.426, 8.324, 22.014], [5.292, 3.075, 21.714], [7.916, 6.732, 19.44], [5.289, 6.574, 21.722], [3.971, 8.258, 19.932], [9.169, 3.109, 17.876], [4.453, 5.414, 15.945], [1.203, 6.261, 17.867], [6.282, 3.478, 18.255], [0.04, 10.072, 21.722], [3.768, 6.888, 17.874], [0.038, 6.575, 21.728], [0.044, 8.105, 17.799], [7.423, 9.816, 14.825], [1.513, 3.075, 23.106], [4.898, 4.922, 17.816], [8.054, 4.823, 23.483], [8.015, 3.08, 21.519], [5.111, 8.318, 16.106], [1.505, 1.153, 19.124], [2.768, 3.082, 21.522], [3.787, 3.095, 17.694], [9.425, 4.824, 22.011], [0.006, 1.396, 17.64], [9.176, 1.364, 19.911], [-0.074, 4.768, 18.373], [7.878, 2.872, 19.351], [5.29, 10.073, 21.719], [2.056, 5.927, 14.808], [8.866, 4.809, 19.853], [2.766, 10.072, 21.526], [2.804, 4.824, 23.481], [8.012, 6.573, 21.526], [1.512, 6.573, 23.111], [2.509, 3.025, 19.315], [3.87, 4.897, 19.676], [8.15, 10.032, 19.397], [1.511, 10.073, 23.11], [8.826, 1.184, 14.207], [8.054, 1.327, 23.473], [8.053, 8.324, 23.484], [6.761, 10.073, 23.107], [9.272, 8.211, 19.861], [9.429, 1.325, 22.006], [5.613, 4.823, 23.532], [2.763, 6.573, 21.524], [6.762, 3.075, 23.103], [2.803, 8.323, 23.479], [4.178, 1.325, 22.008], [5.615, 1.326, 23.532], [0.363, 4.823, 23.538], [2.468, 6.595, 19.446], [6.76, 6.573, 23.109], [3.926, 1.45, 19.863], [5.367, 8.322, 18.211], [0.366, 1.325, 23.532], [0.363, 8.326, 23.542], [5.612, 8.325, 23.535], [0.272, 7.759, 14.171], [6.287, 6.358, 18.309], [1.156, 3.262, 17.731], [4.175, 4.824, 22.007], [8.015, 10.07, 21.524], [6.743, 8.469, 19.712], [1.267, 4.743, 19.87], [0.041, 3.076, 21.719], [4.175, 8.322, 22.008], [4.242, 10.066, 18.136], [2.748, 10.062, 19.467], [1.673, 8.38, 16.584], [9.208, 6.49, 17.898], [1.492, 8.451, 19.311], [7.309, 9.354, 17.521], [5.361, 0.812, 16.091], [3.141, 9.024, 14.625], [5.151, 1.498, 17.867], [5.632, 5.216, 13.826], [3.326, 7.267, 15.852], [1.166, 3.37, 11.98], [1.056, 0.651, 16.208], [2.035, 6.908, 12.424], [9.887, 10.044, 18.325], [1.122, 9.541, 14.9], [5.147, 9.87, 14.535], [8.751, 0.872, 16.329], [2.703, 3.854, 15.295], [6.16, 9.961, 11.075], [8.395, 7.619, 14.075], [6.822, 1.088, 19.032]]}, "run_times": ["melt and quench of 2 cells with the learned potential PET-MAD, 64 runs (162 atoms): 2,088 to 6,656 s each on 4 vCPUs (AMD EPYC, Intel Xeon).", "r²SCAN relaxation, 127 runs (162 atoms): 109 to 982 s each on 16 vCPUs (AMD EPYC, Intel Xeon).", "HSE06 single point, 4 runs (162 atoms): 477 to 1,001 s each on 16 vCPUs (AMD EPYC, Intel Xeon)."]}